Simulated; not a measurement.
{"formula": "Cu3PSe3S", "space_group": "Cm", "property": "point defect", "of": {"defect": "Se on S's site"}, "method": {"name": "HSE06 supercell at one k-point, with the atoms held where r²SCAN left them after a search in PBEsol, and corrected for its size", "program": "VASP 6.6.1, with our DFT code for the band gap and the permittivities, and pydefect 0.10.1 for the correction"}, "notes": ["Charges from +2 to −2 were calculated, in a supercell of 48 atoms whose images lie 10.1 Å apart. There, at one mean-value k-point, away from Γ, VASP relaxed 15 defect structures with PBEsol, and then, with r²SCAN, the best at each charge that the defect held. A relaxation stops, often at its first step in the second functional, once it is predicted to gain under 4 meV more in the first or 8 meV in the second, and that gain is counted. One that runs out of steps may have up to 50 meV left. The size correction (after Kumagai and Oba) uses a static permittivity of 12.4 to 13.0 by axis, from our DFT code's perturbation theory with r²SCAN. That functional gives this crystal a direct gap of only 0.52 eV, so the permittivity is a rough one, from a coarse k-mesh that avoids the points of high symmetry.", "VASP then ran HSE06 on one of the defect's structures and on the perfect cell, with the atoms held. Those are the states that were stable in r²SCAN or might become so, and the hybrid hasn't tested any other charge. The valence-band top is the perfect cell's highest level, moved by r²SCAN's step from its k-point to the true top, and the gap of 1.1 eV is HSE06's by our DFT code.", "An electron that might trap itself beside it wasn't sought. Only the nearest neighbours are listed, so longer bonds may be left out.", "The remaining notes are on the crystal's structure and ground state.", "r²SCAN puts Cu's and Ag's filled d levels too high, so such a compound's gap is typically 0.6 to 1.1 eV too narrow, and can close."], "structure": {"cell": {"a": 7.631, "b": 7.695, "c": 6.525, "beta": 125.21}, "sites": [["Cu", "2a", 0, 0, 0], ["Cu", "4b", 0.0215, 0.2646, 0.5257], ["P", "2a", 0.5215, 0, 0.0083], ["Se", "2a", 0.1551, 0, 0.7593], ["Se", "4b", 0.1388, 0.2603, 0.2568], ["S", "2a", 0.6315, 0, 0.7748]], "relaxed_in": "r²SCAN", "starting_structure": "a calculated one from the Open Quantum Materials Database"}, "values": {"host_band_gap_eV": 1.13, "stable_charges": [0], "transition_levels": []}, "ground_state": {"method": "r²SCAN", "program": "our DFT code", "energy_above_hull_meV_per_atom": 11, "magnetic_order": "none"}, "notes_on_the_results": {"notes": ["The defect is neutral at every Fermi level, with no level found in the gap. No positive state was found to be stable in the gap. No negative state was found to be stable in the gap.", "Counting from the valence-band top, the study from r²SCAN's energies, in the same gap, has no level in the gap.", "At a charge of 0, it has 1 P at 2.27 Å and 3 Cu at 2.36 to 2.40 Å, where S had 1 P at 2.12 Å and 3 Cu at 2.25 to 2.30 Å.", "The remaining notes are on the crystal's structure and ground state.", "The crystal lies 11 meV per atom above another structure of this formula, one from our own calculations in space group Pmn2_1."], "on_the_method": {"known_error": "This sort of defect wasn't checked systematically, but donors' levels deeper than 0.1 eV were 0.3 eV from measured ones on average, and anion vacancies' 0.5 eV."}}, "run_times": {"this_property": ["Our DFT code, r²SCAN single point (8 atoms, 60 k-points): 7 s on 4 vCPUs (Intel Xeon 6975P-C).", "Our DFT code, HSE06 single point with band energies (8 atoms, 100 k-points, bands at 3 k-points): 86 s on 16 vCPUs (AMD EPYC).", "Our DFT code, r²SCAN single point with band energies (8 atoms, 128 k-points, bands at 4 k-points): 14 s on 4 vCPUs (AMD EPYC).", "Our DFT code, r²SCAN DFPT permittivity and Born charges with their ground state (8 atoms, 60 k-points): 2.8 min on 16 vCPUs (AMD EPYC).", "Our DFT code, r²SCAN DFPT Γ-point phonons with their ground state (8 atoms, 60 k-points): 11 min on 16 vCPUs (AMD EPYC).", "pydefect, finite-size charge corrections, 12 runs: 2 to 3 s each on 4 vCPUs (AMD EPYC), summing to 35 s.", "Its runs, timed or not, include those on the perfect crystal, and the semilocal search for the defect's structures."]}}